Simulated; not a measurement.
{"formula": "In3GaBi2", "space_group": "Pmc2_1", "property": "electric field gradients and quadrupole couplings", "method": {"name": "r²SCAN+rVV10", "program": "dft", "known_error": "In our tests on 74 crystals, 83 quadrupole couplings of various elements lay typically 10% from the measured ones, and within 25% four times in five, though small ones can be far off."}, "notes": ["The gradients are for atoms at rest. Vzz is the tensor's principal value of largest size. A coupling is the size of eQVzz/h, for the isotope's tabulated quadrupole moment Q (Stone, IAEA, INDC(NDS)-0833, 2021, and for Bi arXiv:2503.19488). A site's number counts its element's sites in the structure's order. The gradients are calculated with harder PAW data than usual, which can change the gradients at elements other than Bi by about a tenth.", "Spin–orbit coupling is left out, which can move the gradients at and beside In and Bi. In our tests it moved some heavy elements' by next to nothing, and Bi's in Bi₂Se₃ by over half."], "caution": "Some of these results are doubtful; see the notes after them.", "structure": {"cell": {"a": 5.036, "b": 9.989, "c": 6.575}, "sites": [["In", "2a", 0, 0.0024, 0], ["In", "2a", 0, 0.3473, 0.4676], ["In", "2b", 0.5, 0.1603, 0.8054], ["Ga", "2b", 0.5, 0.4998, 0.2635], ["Bi", "2a", 0, 0.3437, 0.9323], ["Bi", "2b", 0.5, 0.1853, 0.3317]], "relaxed_in": "r²SCAN+rVV10", "starting_structure": "a calculated one from the Alexandria database"}, "values": {"sites": {"In1": {"Vzz_1e21_V_per_m2": -4.31, "asymmetry": 0.93, "isotope": "115In", "quadrupole_coupling_size_MHz": 80.4, "highest_NQR_line_MHz": 12.4}, "In2": {"Vzz_1e21_V_per_m2": -1.53, "asymmetry": 0.38, "isotope": "115In", "quadrupole_coupling_size_MHz": 28.6, "highest_NQR_line_MHz": 4.7}, "In3": {"Vzz_1e21_V_per_m2": -3.8, "asymmetry": 0.84, "isotope": "115In", "quadrupole_coupling_size_MHz": 70.9, "highest_NQR_line_MHz": 11.1}, "Ga": {"Vzz_1e21_V_per_m2": -0.8, "asymmetry": 0.88, "isotope": "69Ga", "quadrupole_coupling_size_MHz": 3.32, "highest_NQR_line_MHz": 1.86}, "Bi1": {"Vzz_1e21_V_per_m2": -19.6, "asymmetry": 0.45, "Vzz_axis": "towards a neighbouring In", "isotope": "209Bi", "quadrupole_coupling_size_MHz": 200, "highest_NQR_line_MHz": 32.8}, "Bi2": {"Vzz_1e21_V_per_m2": -15.5, "asymmetry": 0.93, "Vzz_axis": "towards a neighbouring In", "isotope": "209Bi", "quadrupole_coupling_size_MHz": 158, "highest_NQR_line_MHz": 24.4}}}, "ground_state": {"method": "r²SCAN+rVV10", "program": "dft", "energy_above_hull_meV_per_atom": 97, "magnetic_order": "none"}, "notes_on_the_results": {"notes": ["At Bi1, a coarser mesh of k-points changes the gradient by 7%.", "At Bi2, a coarser mesh of k-points changes the gradient by 11%.", "By Löwdin's projections, Bi1's p orbital along the axis of Vzz holds 1.08 electrons, and the two across it 0.99 each on average; Bi2's p orbital along the axis of Vzz holds 1.07 electrons, and the two across it 1.00 each on average. These counts move charge from anions to cations, so they compare only between sites with like neighbours, and to about 0.03 electron. In our tests an imbalance of under 0.2 electron followed the gradient poorly.", "At In1, In2, In3 and Ga, a coarser mesh of k-points may change the gradient by up to a quarter, or by 0.04 × 10²¹ V/m² where it is small.", "Where the asymmetry is near 1, Vzz's sign and axis say little.", "The remaining notes are on the crystal's structure and ground state.", "The crystal's relaxation moved far from the starting structure."]}, "run_times": {"this_property": ["r²SCAN+rVV10 single point with electric field gradients, 2 runs (12 atoms, 800 eV cutoff): 75 s (280 k-points) and 5.0 min (600 k-points) on 16 vCPUs (Intel Xeon).", "r²SCAN+rVV10 single point (12 atoms, 288 k-points): 40 s on 16 vCPUs (Intel Xeon).", "Together these used 1.8 vCPU-hours."]}}